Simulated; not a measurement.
{"formula": "Ca2AcCuS4", "space_group": "Cmcm", "property": "refractive index and optical absorption", "method": {"name": "r²SCAN by independent particles, moved to HSE06's gap, without excitons, local fields, phonons or spin–orbit coupling", "program": "dft", "known_error": "In our tests on 54 crystals with direct gaps over 1.2 eV, it missed the refractive index measured below the gap by 3% on average, while Abbe numbers were about a quarter too high, and absorption near the edge was often only half the measured."}, "notes": ["The onsets share the error of HSE06's gap. In our tests on 80 compounds of Cu or Ag, HSE06 missed the measured gap by 0.35 eV on average, and was usually too narrow.", "Coordinates of k are in the reciprocal axes of the conventional cell.", "The remaining notes are on the crystal's structure and ground state.", "r²SCAN puts Cu's and Ag's filled d levels too high, so such a compound's gap is typically 0.6 to 1.1 eV too narrow, and can close."], "values": {"refractive_index_at_long_wavelengths": 2.35, "electronic_permittivity": 5.55, "refractive_index_at_589_nm": 2.48, "refractive_index_at_589_nm_by_polarisation": {"along a": 2.53, "along b": 2.5, "along c": 2.41}, "birefringence_at_long_wavelengths": 0.091, "birefringence_at_589_nm": 0.119, "abbe_number": null, "onset_of_direct_absorption_at_1_per_μm_eV": 2.8, "onset_above_band_gap_eV": 0.64, "onset_of_direct_absorption_at_10_per_μm_eV": 4.14, "direct_absorption_at_589_nm_per_μm": 0, "efficiency_of_an_ideal_solar_cell_0.5_μm_thick_by_direct_absorption_percent": 5.4}, "structure": {"cell": {"a": 4.024, "b": 13.132, "c": 13.746}, "sites": [["Ca", "8f", 0, 0.3687, 0.0574], ["Cu", "4c", 0, 0.8456, 0.25], ["Ac", "4c", 0, 0.112, 0.25], ["S", "4a", 0, 0, 0], ["S", "4c", 0, 0.4412, 0.25], ["S", "8f", 0, 0.2731, 0.6236]], "relaxed_in": "r²SCAN", "starting_structure": "a calculated one from the Alexandria database"}, "ground_state": {"method": "r²SCAN", "program": "dft", "energy_above_hull_meV_per_atom": 16, "magnetic_order": "none"}, "notes_on_the_results": {"notes": ["Every transition is moved up by 0.72 eV, which makes the least direct gap 2.40 eV, as in HSE06. The band gap in HSE06 is 2.16 eV, and without phonons nothing is absorbed between the two.", "The transition across r²SCAN's least direct gap, at the zone-boundary point k = (0, 1, 0), is forbidden or nearly so: its Kane energy 2|p|²/m is under 0.01 eV. The first transition at that point whose mean Kane energy is 1 eV or more lies 1.78 eV higher.", "Direct absorption that is under 1 per μm, but can still matter in a thick piece, begins at the least direct gap of 2.40 eV.", "Some polarisation reaches 1 per μm at 2.74 eV, and at 2.99 eV all of them do, a spread of 0.25 eV. By axis, it is first reached at 2.74 eV along a, 2.99 eV along b and 2.86 eV along c.", "Up to 9 eV, the mean ε₂, smoothed by 0.1 eV, has peaks of 8.5 at 5.1 eV and 7.8 at 7.8 eV.", "The mean index rises by 0.1155 from 656 to 486 nm, for an Abbe number of 12.8, which doesn't count, since the crystal absorbs at or near those wavelengths.", "Sunlight (AM1.5G) offers 11.3 mA/cm² above the band gap of 2.16 eV, of which a film 500 nm thick on a mirror, with no reflection at its front, absorbs 3.2 by direct transitions. With only the radiative loss of a perfect absorber with that gap, a film's efficiency would be 5.4%."]}, "run_times": {"this_property": ["HSE06 single point with band energies (16 atoms, 24 k-points, bands at 2 k-points): 28 s on 32 vCPUs (Intel Xeon).", "r²SCAN single point with independent-particle optics, 2 runs (16 atoms, 48 k-points): 63 s (1 k-point for the optics, 72 empty bands) and 18 min (112 empty bands, k·p interpolation between the k-points) on 4 vCPUs (Intel Xeon).", "Together these used 92 vCPU-minutes."]}}